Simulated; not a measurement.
{"formula": "RbKSc2S4", "space_group": "P-6m2", "property": "effective masses", "method": {"name": "r²SCAN without spin–orbit coupling or phonons, as the bare bands' conductivity masses, averaged over each edge's carriers at 300 K", "program": "The DFT code and BoltzTraP2 26.3.1", "known_error": "In our tests against HSE06 with spin–orbit coupling, r²SCAN's mean masses were 8% off for the electrons of 12 semiconductors and 13% off for the holes of nine, which were mostly too light."}, "notes": ["A carrier's mass is the harmonic mean over directions.", "The distance to the next band is the least at one k-point, among the states within 0.1 eV of the edge.", "Spin–orbit coupling splits a degenerate valence top, and can make the holes' density-of-states mass lighter.", "Values are capped at 50 mₑ. A heavier mass is only rough, and the interpolation's noise can make it far too light.", "The remaining notes are on the crystal's structure and ground state.", "The gap in r²SCAN is typically 20 to 30% too narrow, by our tests."], "values": {"electron_mass_mₑ": 0.77, "electron_masses_by_direction_mₑ": {"in the ab plane": 0.69, "along c": 1.0}, "electron_density_of_states_mass_mₑ": 1.9, "effective_density_of_conduction_states_at_300_K_per_cm3": 6.4e+19, "conduction_bottom_at": "M", "distance_to_the_next_conduction_band_eV": 0.15, "hole_mass_mₑ": 0.86, "hole_masses_by_direction_mₑ": {"in the ab plane": 0.57, "along c": "over 50"}, "hole_density_of_states_mass_mₑ": 3.0, "effective_density_of_valence_states_at_300_K_per_cm3": 1.3e+20, "valence_top_at": "Γ", "distance_to_the_next_valence_band_eV": 0.0}, "structure": {"cell": {"a": 3.835, "c": 14.861}, "sites": [["Rb", "1a", 0, 0, 0], ["K", "1d", "1/3", "2/3", 0.5], ["Sc", "2i", "2/3", "1/3", 0.2556], ["S", "2g", 0, 0, 0.3497], ["S", "2h", "1/3", "2/3", 0.1617]], "relaxed_in": "r²SCAN", "starting_structure": "a calculated one from the Open Quantum Materials Database"}, "ground_state": {"method": "r²SCAN", "program": "dft", "energy_above_hull_meV_per_atom": 1, "magnetic_order": "none"}, "notes_on_the_results": {"notes": ["Holes, whose edge lies at Γ: 0.57 mₑ in the ab plane and 650 along c, with a harmonic mean of 0.86. Their density-of-states mass, with all bands and valleys, is 2.96 mₑ. Two bands meet at the edge, to within 5 meV."]}, "run_times": {"this_property": ["r²SCAN single point with band energies, 3 runs (8 atoms, 72 k-points): from 8 s (bands at 32 k-points) to 16 s (bands at 76 k-points) on 4 vCPUs (Intel Xeon), summing to 36 s.", "r²SCAN single point with band energies, 3 runs (8 atoms, 72 k-points): from 11 s (bands at 214 k-points) to 12 s (bands at 320 k-points) on 16 vCPUs (Intel Xeon), summing to 35 s.", "BoltzTraP2, band interpolation and Boltzmann transport (8 atoms, 7 bands, 420 irreducible k-points): 25 s on 4 vCPUs (Intel Xeon).", "Together these used 13 vCPU-minutes."]}}